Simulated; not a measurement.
{"formula": "LaPdIn4", "space_group": "Cmcm", "property": "surface energy and work function", "of": {"face": "(1 1 2)", "termination": "In, with Pd at 0.17 Å beneath it as cut"}, "method": {"name": "r²SCAN on a slab", "program": "dft", "known_error": "In our r²SCAN tests, work functions were 0.2 eV too low on average and up to 0.7 (37 faces of 16 crystals), and five elements' mean surface energies within 21% of measurement; compounds' are untested."}, "notes": ["The surface stress is rough: in our test on one face of a metal, it went from 0.8 to 1.9 N/m with the mesh and the thickness.", "The cut breaks 13.7 In–In (2.95 to 3.69 Å), 13.7 La–In (3.38 to 3.79 Å), 5.9 Pd–In (2.70 to 2.82 Å) and 2.0 La–Pd (3.52 Å) bonds per nm², for the two new faces together.", "The slab is bare and stoichiometric. A learned potential (PET-OMat) chose its cut and starting positions, from which r²SCAN relaxed it. A reconstruction may have been missed, and no other thickness was tried."], "values": {"surface_energy_J_per_m2": 0.79, "work_function_eV": 3.98, "tensile_surface_stress_averaged_over_directions_N_per_m": 1.2, "outer_atoms_move_out_from_slab_middle_A": {"In": -0.03}}, "structure": {"cell": {"a": 4.593, "b": 17.072, "c": 7.385}, "sites": [["La", "4c", 0, 0.3809, 0.25], ["Pd", "4c", 0, 0.725, 0.25], ["In", "4a", 0, 0, 0], ["In", "4c", 0, 0.5699, 0.25], ["In", "8f", 0, 0.1844, 0.05]], "relaxed_in": "r²SCAN", "starting_structure": "a calculated one from the Open Quantum Materials Database", "slab": {"atoms": 48, "thickness_A": 11.4, "surface_cell": {"a": 8.84, "b": 11.79, "gamma": 101.7}}}, "ground_state": {"method": "r²SCAN", "program": "dft", "energy_above_hull_meV_per_atom": 0, "magnetic_order": "none"}, "run_times": {"this_property": ["The learned potential PET-OMat, first guess at the structure, which DFT may not use (12 atoms): 12 s on 4 vCPUs (AMD EPYC).", "The learned potential PET-OMat, screening and relaxations of candidate slabs, 3 runs (at most 112 atoms): from 41 s (1 face) to 5.0 min (14 faces) on 16 vCPUs (AMD EPYC), summing to 6.4 min.", "r²SCAN relaxation in a fixed cell, 4 runs (cell with vacuum): from 69 s to 3.2 min (both of those: 48 atoms, 20 k-points, 6 steps) on 16 vCPUs (Intel Xeon), summing to 7.0 min.", "r²SCAN single point, 8 runs: from 48 s (12 atoms, 768 k-points) to 1.8 min (60 atoms, 32 k-points, cell with vacuum) on 16 vCPUs, summing to 10 min.", "Together these used 6.3 vCPU-hours.", "These runs were for 4 cuts of its faces together."]}}